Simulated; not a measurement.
{"formula": "Sr4LaMn5O13", "space_group": "Pm", "property": "dielectric response", "method": {"name": "r²SCAN+U (U = 1.7 eV on Mn) finite displacements for the vibrations and the Born charges, by forces and Berry phases, and HSE06 perturbation theory for the electronic permittivity, at 0 K, in its magnetic order", "program": "dft", "known_error": "In our tests of this method on magnetic insulators in which HSE06 gave a value, most of them with a U, the electronic permittivity was typically 5% from the measured one (12 crystals, whose mean errors reached 10%), and the static one typically 7% (15, many measured at room temperature, whose mean errors reached 21%)."}, "notes": ["Perturbation theory here doesn't take r²SCAN with spin, so the electronic permittivity is HSE06's, on the same structure.", "The indices and the reflectance, at normal incidence, hold well below the gap and above the vibrations, and the polarisability is by Clausius and Mossotti's relation. A single permittivity is a mean over directions, and the single index and the reflectance follow from the mean electronic permittivity. The principal indices are listed lowest first, and the birefringence is their spread.", "Tensors have x along a and y in the plane of a and b, and a Born tensor is that of the atom at its site's listed position, with a row for each direction of the field. An element's sites are numbered in the structure's order.", "The listed frequencies are harmonic, at Γ and transverse, with each degenerate set given once. Stability away from Γ wasn't calculated.", "The static permittivity is for a cell that keeps its shape, so it leaves out any part from a piezoelectric strain.", "The remaining notes are on the crystal's structure and ground state.", "In our tests on oxides, the gap in r²SCAN with a U missed measured ones by 0.5 eV on average, and was about as often too wide as too narrow.", "r²SCAN+U can choose the wrong magnetic order, or give one to a crystal that really has none."], "caution": "Some of these results are doubtful; see the notes after them.", "structure": {"cell": {"a": 8.758, "b": 3.819, "c": 8.625, "beta": 88.79}, "sites": [["Sr", "1a", 0, 0, 0], ["Sr", "1a", 0.1576, 0, 0.6026], ["Sr", "1a", 0.3724, 0, 0.2242], ["Sr", "1a", 0.7592, 0, 0.4372], ["La", "1a", 0.5974, 0, 0.8372], ["Mn", "1b", 0.0682, 0.5, 0.3152], ["Mn", "1b", 0.2863, 0.5, 0.9112], ["Mn", "1b", 0.4648, 0.5, 0.5287], ["Mn", "1b", 0.6865, 0.5, 0.127], ["Mn", "1b", 0.881, 0.5, 0.7186], ["O", "1a", 0.0406, 0, 0.3022], ["O", "1a", 0.3072, 0, 0.8876], ["O", "1a", 0.4556, 0, 0.5564], ["O", "1a", 0.7086, 0, 0.1301], ["O", "1a", 0.8713, 0, 0.72], ["O", "1b", 0.1065, 0.5, 0.7978], ["O", "1b", 0.1674, 0.5, 0.1197], ["O", "1b", 0.275, 0.5, 0.4268], ["O", "1b", 0.4855, 0.5, 1.0034], ["O", "1b", 0.5919, 0.5, 0.3225], ["O", "1b", 0.6395, 0.5, 0.6559], ["O", "1b", 0.8004, 0.5, 0.9311], ["O", "1b", 0.9469, 0.5, 0.5057]], "relaxed_in": "r²SCAN+U (U = 1.7 eV on Mn)", "starting_structure": "a calculated one from the Materials Project"}, "values": {"static_permittivity": 19.3, "electronic_permittivity": 4.97, "ionic_permittivity": 14.3, "refractive_index": 2.23, "principal_refractive_indices": [2.217, 2.233, 2.238], "birefringence": 0.021, "reflectance_below_the_gap": 0.145, "electronic_polarisability_Å3_per_formula_unit": 39.2, "static_permittivity_tensor": [[20.3, 0, 0.3], [0, 17.1, 0], [0.3, 0, 20.5]], "electronic_permittivity_tensor": [[4.92, 0, -0.02], [0, 4.99, 0], [-0.02, 0, 5.0]], "born_charges_e": [{"site": "Sr1", "mean": 2.54, "tensor": [[2.79, 0, 0.2], [0, 2.39, 0], [0.44, 0, 2.45]]}, {"site": "Sr2", "mean": 2.55, "tensor": [[2.5, 0, -0.33], [0, 2.44, 0], [-0.21, 0, 2.72]]}, {"site": "Sr3", "mean": 2.47, "tensor": [[2.31, 0, 0.46], [0, 2.58, 0], [-0.4, 0, 2.51]]}, {"site": "Sr4", "mean": 2.61, "tensor": [[2.86, 0, 0.19], [0, 2.39, 0], [0.47, 0, 2.57]]}, {"site": "La", "mean": 4.25, "tensor": [[4.18, 0, -0.56], [0, 4.27, 0], [-0.28, 0, 4.29]]}, {"site": "Mn1", "mean": 3.53, "tensor": [[2.45, 0, -0.84], [0, 4.43, 0], [-1.14, 0, 3.7]]}, {"site": "Mn2", "mean": 3.23, "tensor": [[3.45, 0, 0.96], [0, 4.09, 0], [0.73, 0, 2.15]]}, {"site": "Mn3", "mean": 3.32, "tensor": [[3.21, 0, 1.1], [0, 4.22, 0], [1.03, 0, 2.53]]}, {"site": "Mn4", "mean": 3.48, "tensor": [[2.26, 0, -0.72], [0, 4.37, 0], [-0.91, 0, 3.79]]}, {"site": "Mn5", "mean": 4.16, "tensor": [[3.34, 0, -1.09], [0, 4.61, 0], [-0.32, 0, 4.53]]}, {"site": "O1", "mean": -2.49, "tensor": [[-1.67, 0, -0.16], [0, -4.3, 0], [-0.02, 0, -1.51]]}, {"site": "O2", "mean": -2.42, "tensor": [[-1.8, 0, 0.31], [0, -4.04, 0], [0.37, 0, -1.42]]}, {"site": "O3", "mean": -2.42, "tensor": [[-1.37, 0, 0.12], [0, -4.17, 0], [0.05, 0, -1.72]]}, {"site": "O4", "mean": -2.51, "tensor": [[-1.6, 0, -0.26], [0, -4.25, 0], [-0.16, 0, -1.69]]}, {"site": "O5", "mean": -2.78, "tensor": [[-2.28, 0, 0.2], [0, -4.39, 0], [-0.12, 0, -1.65]]}, {"site": "O6", "mean": -2.15, "tensor": [[-2.53, 0, -0.51], [0, -1.7, 0], [-0.56, 0, -2.21]]}, {"site": "O7", "mean": -2.0, "tensor": [[-1.67, 0, 0.2], [0, -1.63, 0], [0.57, 0, -2.7]]}, {"site": "O8", "mean": -2.33, "tensor": [[-3.21, 0, -0.91], [0, -1.71, 0], [-0.68, 0, -2.08]]}, {"site": "O9", "mean": -2.61, "tensor": [[-3.57, 0, -0.76], [0, -2.12, 0], [-0.57, 0, -2.14]]}, {"site": "O10", "mean": -2.01, "tensor": [[-1.67, 0, 0.26], [0, -1.59, 0], [0.51, 0, -2.76]]}, {"site": "O11", "mean": -2.61, "tensor": [[-2.72, 0, -0.66], [0, -2.31, 0], [-0.79, 0, -2.79]]}, {"site": "O12", "mean": -2.93, "tensor": [[-2.75, 0, 1.38], [0, -1.9, 0], [0.88, 0, -4.13]]}, {"site": "O13", "mean": -2.87, "tensor": [[-2.49, 0, 1.41], [0, -1.66, 0], [1.12, 0, -4.45]]}], "infrared_active_frequencies_cm-1": [84, 85, 90, 98, 111, 111, 118, 122, 126, 135, 141, 146, 150, 153, 164, 168, 171, 177, 182, 183, 186, 189, 194, 210, 215, 220, 228, 233, 240, 248, 275, 284, 294, 298, 309, 314, 316, 318, 320, 335, 337, 344, 350, 352, 358, 363, 371, 371, 378, 425, 427, 434, 447, 531, 542, 544, 562, 562, 566, 572, 583, 590, 610, 629, 636, 668], "permittivity_that_each_adds": [0.41, 0.05, 0.85, 1.05, 0.04, 0.02, 0.0, 0.01, 1.1, 0.95, 0.08, 0.01, 0.84, 0.24, 0.07, 0.0, 0.04, 1.05, 0.0, 0.03, 0.36, 0.45, 0.09, 0.02, 0.04, 0.0, 0.05, 0.04, 0.07, 0.05, 0.05, 0.05, 0.07, 0.16, 0.28, 0.81, 0.01, 0.02, 0.0, 0.55, 0.11, 0.34, 0.01, 0.6, 0.01, 0.89, 0.04, 0.17, 0.17, 0.01, 0.04, 0.03, 0.03, 0.13, 0.13, 0.05, 0.24, 0.0, 0.17, 0.18, 0.17, 0.43, 0.21, 0.02, 0.11, 0.01], "other_optical_frequencies_cm-1": [], "highest_polar_longitudinal_frequency_cm-1": 768}, "ground_state": {"method": "r²SCAN+U", "program": "dft", "energy_above_hull_meV_per_atom": 2, "magnetic_order": "antiferromagnetic"}, "notes_on_the_results": {"notes": ["Of the 14.3 that the ions add to the mean permittivity, 1.10 comes from the vibration at 126 cm⁻¹ (kinetic energy 54% Sr, 27% O and 11% Mn). The lowest vibration that adds 0.1 or more is at 84 cm⁻¹ (93% Sr), and adds 0.41. The polar vibrations' mean frequency, weighted by what each adds and taken over inverse squares, is 158 cm⁻¹.", "The lowest optical vibration's kinetic energy is 93% Sr, and the highest one's 91% O.", "Where the gap without exact exchange is narrow or closed, as it is here, HSE06's electronic permittivity can be far off.", "Whether it has a gap depends on its magnetic state, since it is a metal in at least one other that was tried.", "For comparison, the crystal was relaxed again and calculated wholly in PBEsol, with a U of 3.9 eV on Mn. Its volume there is 1.1% smaller. Its gap on the k-mesh is then 1.25 eV. That gives a mean electronic permittivity of 6.29 and a static one of 22.5, with the lowest vibration at 76 cm⁻¹. That relaxation, and any run in PBEsol with phonons or Berry phases, count in this record's times, but not in its values."]}, "run_times": {"this_property": ["r²SCAN+U finite-difference Γ-point phonons with their ground state (46 atoms, 45 k-points, spin-polarised): 90 min on 16 vCPUs (Intel Xeon).", "r²SCAN+U single point with Berry-phase polarisation, 93 runs (46 atoms, 5×5×5 k-mesh, spin-polarised): 2.3 to 8.9 min each on 16 vCPUs, summing to 7.7 h.", "HSE06 single point (46 atoms, 18 k-points, spin-polarised): 31 min on 16 vCPUs (Intel Xeon).", "HSE06 DFPT permittivity and Born charges with their ground state (46 atoms, 18 k-points, further k-points of its own for the field's response, spin-polarised): 66 min on 32 vCPUs (Intel Xeon).", "PBEsol+U single point, 3 runs (46 atoms, spin-polarised): from 20 s (18 k-points) to 37 s (75 k-points) on 16 vCPUs (Intel Xeon), summing to 77 s.", "PBEsol+U search for the lowest filling of the orbitals (46 atoms, 9 k-points, spin-polarised, light settings): 52 s on 4 vCPUs (Intel Xeon).", "PBEsol+U relaxation (46 atoms, 18 k-points, spin-polarised, 7 steps): 40 s on 16 vCPUs (Intel Xeon).", "PBEsol+U single point with band energies, 3 runs (46 atoms, 75 k-points, spin-polarised): from 81 s (bands at 22 k-points) to 3.2 min (bands at 60 k-points) on 16 vCPUs (Intel Xeon), summing to 6.8 min.", "PBEsol+U DFPT Γ-point phonons, permittivity and Born charges with their ground state (46 atoms, 45 k-points, further k-points of its own for the field's response, spin-polarised): 58 min on 16 vCPUs (Intel Xeon).", "Together these used 208 vCPU-hours."]}}